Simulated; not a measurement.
{"formula": "C10H9Mo2N3O8", "space_group": "P-1", "property": "Bader charges", "method": {"name": "r²SCAN+rVV10, with Bader's analysis of the density", "program": "our DFT code", "known_error": "In our tests on over 100 crystals, our DFT code's and VASP's mean charges of an element differed by 0.01 e in the median, and by about 0.3 e at most, in perchlorates, where our DFT code's match a calculation with all the electrons."}, "notes": ["Sites are numbered by element in the order of the structure's list, and are given only where an element's atoms differ by 0.05 e or more.", "A Bader charge is not an oxidation state: in a salt it's usually smaller, and in an alloy it also counts how the atoms share the space.", "Our own script averages the atoms' charges, and gives any maximum of the density on a bond between two like atoms of a non-metal or metalloid to those atoms.", "The remaining notes are on the crystal's structure and ground state.", "The gap in r²SCAN+rVV10 is typically 20 to 30% too narrow, by our tests."], "caution": "The crystal's structure or ground state is in some doubt; see the notes after the results.", "values": {"mean_charges_e": {"Mo": 2.79, "C": 0.4, "O": -1.04, "N": -0.95, "H": 0.17}, "charges_of_unlike_sites_e": {"C1": 0.05, "C2": 0.47, "C3": 0.01, "C4": 0.03, "C5": 0.48, "C6": 0.52, "C7": 1.78, "C8": -0.03, "C9": 0.38, "C10": 0.34, "O1": -0.83, "O2": -0.9, "O3": -1.16, "O4": -1.27, "O5": -1.15, "O6": -1.26, "O7": -0.86, "O8": -0.86, "N1": -1.36, "N2": -0.67, "N3": -0.84, "H1": 0.14, "H2": 0.11, "H3": 0.13, "H4": 0.54, "H5": 0.14, "H6": 0.12, "H7": 0.13, "H8": 0.15, "H9": 0.1}, "mean_basin_volumes_Å3": {"Mo": 9.3, "C": 9.4, "O": 15.9, "N": 12.2, "H": 5.7}}, "structure": {"cell": {"a": 7.308, "b": 8.404, "c": 11.225, "alpha": 99.03, "beta": 93.69, "gamma": 98.53}, "sites": [["Mo", "2i", 0.0909, 0.3803, 0.3876], ["Mo", "2i", 0.4002, 0.5665, 0.6283], ["C", "2i", 0.124, 0.2748, 0.8324], ["C", "2i", 0.1396, 0.3065, 0.9567], ["C", "2i", 0.1595, 0.1239, 0.7751], ["C", "2i", 0.2114, 1.0108, 0.8427], ["C", "2i", 0.2247, 0.0475, 0.9687], ["C", "2i", 0.2714, 0.9408, 0.051], ["C", "2i", 0.3004, 0.7524, 0.412], ["C", "2i", 0.3195, 0.783, 0.0279], ["C", "2i", 0.3516, 0.7442, 0.1412], ["C", "2i", 0.3571, 0.9013, 0.3538], ["O", "2i", 0.0305, 0.199, 0.4352], ["O", "2i", 0.0717, 0.3313, 0.2331], ["O", "2i", 0.1321, 0.5246, 0.5824], ["O", "2i", 0.1817, 0.6388, 0.3551], ["O", "2i", 0.3561, 0.4121, 0.4326], ["O", "2i", 0.3785, 0.7586, 0.5165], ["O", "2i", 0.4091, 0.3873, 0.68], ["O", "2i", 0.424, 0.7079, 0.7564], ["N", "2i", 0.1883, 0.1944, 0.0202], ["N", "2i", 0.2724, 0.9935, 0.1701], ["N", "2i", 0.3212, 0.873, 0.2229], ["H", "2i", 0.081, 0.3631, 0.7808], ["H", "2i", 0.114, 0.4181, 1.0108], ["H", "2i", 0.1451, 0.095, 0.677], ["H", "2i", 0.1875, 0.2188, 0.1128], ["H", "2i", 0.2415, 0.8942, 0.7999], ["H", "2i", 0.2799, 0.9976, 0.3895], ["H", "2i", 0.333, 0.7115, 0.9412], ["H", "2i", 0.396, 0.6392, 0.171], ["H", "2i", 0.5044, 0.9468, 0.3792]], "relaxed_in": "r²SCAN+rVV10", "starting_structure": "a measured one from the Crystallography Open Database"}, "ground_state": {"method": "r²SCAN+rVV10", "program": "our DFT code", "energy_above_hull_meV_per_atom": 199, "magnetic_order": "none"}, "notes_on_the_results": {"notes": ["The basins leave out 2% of the cell, where the density is under 0.001 electrons per bohr³.", "The remaining notes are on the crystal's structure and ground state.", "The crystal's relaxation moved far from the starting structure."]}, "run_times": {"this_property": ["Our DFT code, r²SCAN+rVV10 single point with Bader charges (64 atoms, 72 k-points): 62 s on 16 vCPUs (AMD EPYC)."]}}